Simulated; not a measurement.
{"film": "amorphous In–Ga–Zn oxide (In:Ga:Zn = 1:2:1)", "defect": "an oxygen vacancy", "method": "Plane-wave PAW DFT in VASP 6.6.1, with the potentials In_d, Ga_d_GW, Zn, O and H, at 450 eV, in a periodic amorphous cell of about 72 metal atoms, made self-consistent at the one k-point (¼, ¼, ¼). Each run begins with a rough one in PBEsol, which in a charged cell gives a BRMIX warning, as it starts from neutral atoms. Every run is a single point at a structure that r²SCAN relaxed in our DFT code, in a cell that a learned potential had quenched. A defect's structure is a minimum from a search about one site. It needn't be the lowest there, nor its charge the stable one. The cell has one defect for about 100 O, and a uniform background cancels any charge. Its O are matched to the perfect film's by the least movement, which also names any vacant site, and a distance from the defect is from the nearest of that site and its H. The O K edge is the absorption of X-rays by one O's 1s electron, in the dipole approximation, as the mean of three polarisations. The cell is made self-consistent, without spin, with a whole 1s electron or half of one taken from that O and from the cell, in the meta-GGA r²SCAN or LAK. With that density held, the empty levels are found at four special k-points. A line's energy is its level, plus the cost in total energy of the whole hole in the same functional, plus one constant for each method, which puts crystalline ZnO's highest peak at 537.6 eV, the median of seven published spectra, which span 1.1 eV. Lines are Gaussians, 1 eV wide at half height, and there are no vibrations or excitations of a second electron. Everything is for 528 to 548 eV. The edge is where the cross-section first reaches 0.25 Mb, the mean energy is weighted by it, and a peak is a maximum that stands out by 3% of the highest. An initial-state shift is the depth of r²SCAN's 1s level with no hole, less the mean in the perfect cell. For that, the levels of the half of the atoms that lie furthest from the defect are aligned with the perfect cell's. The O is the hydroxyl's, or at a vacancy the one within 4 Å whose level the vacancy changes most, up or down. It's compared with the O at the same site of the perfect film. A film's spectrum would be the mean over all its O. The initial-state shifts aren't corrected for the charged defect's periodic images or background. In, Ga and Zn count as bonded to O within 2.65, 2.35 and 2.5 Å, and to H within 2.45, 2.2 and 2.25, and H to O within 1.3.", "film's_making": "The film is modelled by 8 cubic, periodic and stoichiometric cells of 171 atoms, with no surface and no hydrogen of their own. A learned potential cooled each from a melt, at 10 K/ps from 1,900 to 700 K, at no pressure. r²SCAN relaxed the cells to zero pressure, though a cube keeps a shear stress of about 1 GPa, and aged them: it put a vacancy (neutral, and +2) or a proton at each O, or a hydride beside each metal atom, relaxed, undid that and relaxed again, and kept any form that was over 0.04 eV lower with no O–O or metal–metal bond. A wider search can still find lower ones. A sputtered or ALD film isn't made so, and its structure may differ.", "known_errors": "At three sites in r²SCAN with a whole hole, a 3×3×3 mesh in place of the four k-points changed the cross-section by 1% on average, and moved the edge and peaks by at most 0.1 eV, though a faint peak can come or go. No larger cell was tried, and no second code has repeated a spectrum.", "lab_check": "Six measured peaks of crystalline β-Ga₂O₃, In₂O₃ and Mg(OH)₂ were compared with our nearest ones. On the scale that we had fixed beforehand, from the highest peaks of ZnO and MgO, r²SCAN's with a whole hole were 1.0 eV off on average, or 30% of the peaks' spacing, which misses our bar of 15%. That matched different peaks of MgO, so after seeing the spectra we set the scale here on ZnO alone. On it the miss is 0.5 eV (15%) with a whole hole in either functional, which is no fresh test. Half a hole does as well on the oxides, but gives no separate first peak in the hydroxide. The heights weren't checked, and we found no measured spectrum of a film like these or of a defect.", "series": "O K edges: oxygen vacancies in amorphous In–Ga–Zn oxide (In:Ga:Zn = 1:2:1)", "cell": {"name": "cell 5, site 161", "atoms_with_no_defect": "In18 Ga36 Zn18 O99", "side_Å": 13.03, "film's_density_g/cm³": 5.66}, "charge": "+2", "metals_about_the_vacant_site_in_the_perfect_film": "InGaZn", "atoms_within_4_Å_of_the_defect_or_described_below,_by_their_numbers_in_this_cell,_xyz_in_Å": "the vacant site: 0.00 0.00 0.00; In 16: 1.47 0.64 -1.34; O 144: 2.11 0.69 0.59; Zn 65: 1.22 -0.24 1.94; Ga 31: -2.26 1.30 0.15; O 88: -0.46 -0.79 2.52; O 153: -2.56 -0.04 -0.97; O 77: -1.28 2.78 -0.37; O 112: 0.33 1.81 -2.50; O 149: -1.91 1.74 1.93; O 109: 1.87 -0.66 -3.00; O 110: 2.34 -1.90 2.00; Ga 27: -1.86 -1.93 2.51; O 82: -1.50 -3.27 1.34; Ga 51: -0.81 3.19 -2.12", "about_this_form": ["The perfect film here is a lower form of the cell, to which the search for this defect led."], "O": "atom 110", "is": "the most changed O within 4 Å", "neighbours_(and_how_many_O_each_metal_has)": "Ga at 1.79 Å (3 O), Ga at 1.87 Å (4 O), Zn at 2.01 Å (4 O)", "from_the_defect_Å": 3.62, "in_the_perfect_film": "Ga at 1.81 Å (4 O), Ga at 1.85 Å (4 O), Zn at 1.98 Å (4 O)", "moved_from_there_Å": 0.22, "initial-state_shift_in_r²SCAN_eV": 0.58, "of_which_the_change_from_the_perfect_film_eV": 0.82, "absorption_in_the_perfect_film": {"cross-section_in_Mb_at_every_0.5_eV_from_528_eV": {"r²SCAN, whole hole": "0.00 0.00 0.00 0.00 0.00 0.00 0.01 0.04 0.11 0.24 0.39 0.57 0.82 1.03 1.18 1.09 0.84 0.73 0.81 0.92 0.87 0.73 0.59 0.55 0.57 0.54 0.49 0.45 0.41 0.37 0.40 0.45 0.45 0.43 0.40 0.39 0.39 0.43 0.47 0.48 0.47", "r²SCAN, half a hole": "0.00 0.00 0.00 0.00 0.00 0.01 0.03 0.07 0.13 0.20 0.27 0.38 0.56 0.81 1.12 1.12 0.91 0.89 1.10 1.17 1.05 0.85 0.70 0.69 0.74 0.72 0.67 0.61 0.51 0.49 0.54 0.55 0.53 0.49 0.46 0.45 0.47 0.52 0.55 0.54 0.53", "LAK, whole hole": "0.00 0.00 0.00 0.00 0.00 0.00 0.01 0.05 0.15 0.28 0.45 0.65 0.89 1.04 1.09 0.96 0.79 0.75 0.82 0.86 0.78 0.66 0.55 0.53 0.55 0.52 0.46 0.41 0.37 0.37 0.42 0.46 0.45 0.41 0.39 0.38 0.38 0.42 0.46 0.48 0.46"}, "peaks_in_eV_(and_Mb)": {"r²SCAN, whole hole": "535.1 (1.19), 537.6 (0.92), 543.8 (0.45)", "r²SCAN, half a hole": "535.2 (1.17), 537.4 (1.17), 540.1 (0.74), 543.3 (0.55)", "LAK, whole hole": "534.9 (1.09), 537.4 (0.86), 543.6 (0.46)"}, "edge_eV": {"r²SCAN, whole hole": 532.54, "r²SCAN, half a hole": 532.87, "LAK, whole hole": 532.39}, "mean_energy_eV": {"r²SCAN, whole hole": 539.08, "r²SCAN, half a hole": 539.51, "LAK, whole hole": 539.0}}, "absorption_with_the_defect": {"cross-section_in_Mb_at_every_0.5_eV_from_528_eV": {"r²SCAN, whole hole": "0.00 0.00 0.00 0.00 0.00 0.00 0.03 0.14 0.28 0.42 0.65 0.87 1.01 0.96 0.83 0.81 0.78 0.65 0.55 0.61 0.82 0.86 0.69 0.59 0.56 0.54 0.53 0.55 0.54 0.50 0.44 0.41 0.40 0.39 0.39 0.39 0.37 0.35 0.36 0.39 0.42", "r²SCAN, half a hole": "0.00 0.00 0.00 0.00 0.00 0.00 0.03 0.10 0.23 0.39 0.54 0.65 0.85 0.97 0.94 0.98 0.95 0.76 0.62 0.77 1.02 0.98 0.79 0.68 0.68 0.68 0.68 0.70 0.71 0.64 0.58 0.56 0.51 0.49 0.48 0.45 0.42 0.41 0.45 0.48 0.47", "LAK, whole hole": "0.00 0.00 0.00 0.00 0.00 0.01 0.06 0.19 0.29 0.48 0.73 0.94 0.97 0.85 0.77 0.79 0.75 0.61 0.54 0.64 0.79 0.74 0.62 0.57 0.54 0.52 0.52 0.53 0.51 0.46 0.40 0.38 0.40 0.41 0.41 0.39 0.36 0.35 0.36 0.39 0.42"}, "peaks_in_eV_(and_Mb)": {"r²SCAN, whole hole": "534.1 (1.01), 538.3 (0.88)", "r²SCAN, half a hole": "534.5 (0.97), 535.6 (0.99), 538.2 (1.04), 541.8 (0.71)", "LAK, whole hole": "533.8 (0.98), 538.1 (0.80)"}, "edge_eV": {"r²SCAN, whole hole": 531.89, "r²SCAN, half a hole": 532.08, "LAK, whole hole": 531.8}, "mean_energy_eV": {"r²SCAN, whole hole": 538.8, "r²SCAN, half a hole": 539.23, "LAK, whole hole": 538.73}}, "change_from_the_perfect_film_eV": {"edge": {"r²SCAN, whole hole": -0.66, "r²SCAN, half a hole": -0.8, "LAK, whole hole": -0.58}, "mean energy": {"r²SCAN, whole hole": -0.28, "r²SCAN, half a hole": -0.28, "LAK, whole hole": -0.28}}, "run_times": ["r²SCAN ground state, with core levels and field gradients, in VASP, 2 runs (170 to 171 atoms): 660 to 909 s each on 16 vCPUs (AMD EPYC).", "r²SCAN single point with a core hole, and its absorption at that density, in VASP, 2 runs (170 to 171 atoms): 2,063 to 2,771 s each on 16 vCPUs (Intel Xeon).", "r²SCAN single point with half a core hole, and its absorption at that density, in VASP, 2 runs (170 to 171 atoms): 2,042 to 2,707 s each on 16 vCPUs (AMD EPYC, Intel Xeon).", "LAK single point with a core hole, and its absorption at that density, in VASP, 2 runs (170 to 171 atoms): 2,501 to 2,538 s each on 16 vCPUs (AMD EPYC, Intel Xeon).", "LAK ground state, with core levels and field gradients, in VASP, 2 runs (170 to 171 atoms): 793 to 859 s each on 16 vCPUs (AMD EPYC)."]}